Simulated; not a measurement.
{"formula": "TlHIBr", "space_group": "R3m", "property": "relaxed structure and formation energy", "method": {"name": "r²SCAN+rVV10", "program": "our DFT code"}, "notes": ["A learned potential took the relaxation's first steps, and DFT finished it. No distortion of lower symmetry was looked for, except any that an order of spins or orbitals brings, so the crystal may be unstable against one.", "The values with spin–orbit coupling rest on a further run, with no atom moved. All the others leave it out. In our tests on six compounds, our DFT code and VASP differed by 0.01 eV per atom on average in the coupling's effect on the formation energy.", "The hull is built from a list of measured and predicted phases of these elements, in the same method. Most of those were relaxed by a learned potential and then loosely by DFT, which in a few left the potential's cell as it was.", "Without spin–orbit coupling, which lowers free atoms of Tl, Pb, Bi and Po, the cohesive energy is too high.", "The formation energy leaves out zero-point energy, which matters with so much hydrogen.", "Our list of phases has no other structure of this formula, so none was compared.", "Without spin–orbit coupling, the gap in r²SCAN+rVV10 of a halide of Tl or Pb is typically about 10% too narrow.", "With spin–orbit coupling a gap in r²SCAN+rVV10 is usually too narrow, so it needn't be nearer the real one than the gap without."], "values": {"formation_energy_eV_per_atom": -0.399, "energy_above_hull_meV_per_atom": 96, "cohesive_energy_eV_per_atom": 2.31, "band_gap_eV": 3.45, "gap_is_direct": false, "least_direct_gap_eV": 3.68, "density_g_per_cm3": 4.29, "volume_Å3_per_atom": 39.93, "magnetic_order": "none", "formation_energy_with_spin_orbit_eV_per_atom": -0.354, "band_gap_with_spin_orbit_eV": 3.04, "least_direct_gap_with_spin_orbit_eV": 3.29, "dimensions_of_bonding": 3, "is_polar": true, "nearest_neighbours_Å": {"H–Br": 1.54, "H–I": 2.13, "Tl–I": 3.39}, "neighbours": {"Tl": "3 I at 3.39 Å and 3 Br at 3.43 Å [TlI₃Br₃ octahedron, angles 84 to 96°]", "H": "1 Br at 1.54 Å and 1 I at 2.13 Å", "I": "1 H at 2.13 Å and 3 Tl at 3.39 Å", "Br": "1 H at 1.54 Å and 3 Tl at 3.43 Å"}, "lowest_mixture_of_other_formulas": [{"formula": "TlHBr2", "space_group": "I4/mcm", "share_of_atoms": 0.5, "formation_energy_eV_per_atom": -0.617, "structure_is_from": "Alexandria"}, {"formula": "TlI3", "space_group": "Pnma", "share_of_atoms": 0.25, "formation_energy_eV_per_atom": -0.383, "structure_is_from": "the Materials Project"}, {"formula": "H2", "space_group": "I4/mmm", "share_of_atoms": 0.125, "formation_energy_eV_per_atom": -0.004, "structure_is_from": "the Materials Project"}, {"formula": "TlI", "space_group": "Cmcm", "share_of_atoms": 0.125, "formation_energy_eV_per_atom": -0.724, "structure_is_from": "the Materials Project"}], "energy_above_that_mixture_meV_per_atom": 96}, "structure": {"cell": {"a": 5.062, "c": 21.591}, "sites": [["Tl", "3a", 0, 0, 0], ["H", "3a", 0, 0, 0.4883], ["I", "3a", 0, 0, 0.5868], ["Br", "3a", 0, 0, 0.4168]], "relaxed_in": "r²SCAN+rVV10", "before_relaxation": {"source": "a calculated one from the Alexandria database", "space_group": "R3m", "cell": {"a": 5.293, "c": 21.182}, "sites": [["Tl", "3a", 0, 0, 0], ["H", "3a", 0, 0, 0.4904], ["I", "3a", 0, 0, 0.5908], ["Br", "3a", 0, 0, 0.4165]]}}, "notes_on_the_results": {"notes": ["Through its 3 I and 3 Br, Tl shares edges with 6 Tl.", "The formation energy is relative to hcp Tl, H₂ molecules, solid I₂ and solid Br₂.", "No moments survive from a start with parallel spins.", "The band gap is indirect, from a point near k = (0.16, 0.17, 1.48) to the zone-boundary point k = (0, 0, 1.5). The least direct gap lies at the zone-boundary point k = (0, 0, 1.5). Here k is in the reciprocal axes of the conventional cell."], "on_the_method": {"known_error": "On compounds with a large volume per atom in our tests, it missed measured formation enthalpies by 0.06 eV per atom and volumes by 1.7% on average. Its competing phases and elements may have used any of our builds. Put on one zero, their energies agreed within 0.13 meV per atom in nine of ten, but about one magnetic run in fifty ended in another state."}}, "run_times": {"relaxation_and_ground_state": ["The learned potential PET-MAD, first guess at the structure, which DFT may not use (4 atoms): 19 s on 4 vCPUs (Intel Xeon).", "Our DFT code, r²SCAN+rVV10 single point, 2 runs (4 atoms): 4 s (49 k-points) and 9 s (108 k-points, spin-polarised) on 4 vCPUs (Intel Xeon).", "Our DFT code, r²SCAN+rVV10 relaxation, 2 runs (4 atoms): 10 s (256 k-points, 2 steps) and 19 s (108 k-points, 11 steps) on 4 vCPUs (Intel Xeon).", "Our DFT code, r²SCAN+rVV10 single point with band energies, 4 runs (4 atoms, 108 k-points): from 6 s (bands at 15 k-points) to 10 s (bands at 44 k-points) on 4 vCPUs (Intel Xeon), summing to 32 s.", "Our DFT code, r²SCAN+rVV10+SOC single point with band energies (4 atoms, 49 k-points, bands at 10 k-points): 7 s on 4 vCPUs (Intel Xeon).", "Our DFT code, r²SCAN+rVV10+SOC single point with band energies (4 atoms, 49 k-points, with a search for the band edges over many further k-points): 6 s on 16 vCPUs (Intel Xeon).", "Together these used 8.3 vCPU-minutes."]}}